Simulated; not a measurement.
{"fragment": "CH", "formula": "CH", "face": "Ir(111)", "about": "Part of a network of reactions for the thermal atomic layer deposition of Ir on itself. The slab was cut from the crystal at rev-vdW-DF2's lattice (a = 3.859 Å), and is 11.1 Å thick, with its lowest 67% of atoms held. In rev-vdW-DF2's tests of this slab with Cl, CO and an adatom, a finer k-mesh than the energies' moved an energy of adsorption by up to 0.02 eV (1.0%), a wider cell (where the site was the same) by 0.05 eV (2.3%), and more held layers by 0.06 eV (2.9%), where the percentages are of those energies' mean size.", "method": "Plane-wave PAW DFT. rev-vdW-DF2 made the structures and vibrations, from starts that learned potentials proposed, and r²SCAN+rVV10, optB88-vdW and RPBE are single points on those structures. optB88-vdW is close kin to rev-vdW-DF2, so their agreement shows little, and RPBE has no dispersion, so it binds large fragments too weakly. A star marks what is adsorbed. Each fragment is alone in its cell on a clean face, where a film that grows is crowded and rough. Energies are electronic, with no zero-point energy unless they say so. The slab is Ir96, with its lowest 64 atoms held, in a cell of 1.03 nm² by 27.5 Å, with a dipole correction. Its k-mesh is 2×2 shifted for structures and 3×3 shifted for energies, which are extrapolated from a Gaussian smearing of 0.2 eV. Each energy had a search for lower electronic states. rev-vdW-DF2's also tested for a magnet, and the other methods have spin only where it found one. Free molecules and solids were relaxed in rev-vdW-DF2 too, in cells and meshes of their own, and each method has one cutoff for them and the slab. Atoms count as bonded within 1.22 times the sum of their covalent radii plus 0.1 Å, and hollows of different stacking aren't told apart. Wavenumbers are with the slab held still, so by the reduced mass the stretch of a bond to one of its atoms is too low, by up to about half where that atom is much the lighter.", "search": "The learned potential PET-MAD relaxed 32 starts, which were made by docking it at random sites. It then tried 16 changes to the lowest. Another learned potential relaxed 48 more starts. DFT relaxed 2 of the proposed structures.", "known_errors": ["Against 9 binding energies of H, O and small molecules on Ru, Rh and Ir, derived from measurements, the mean absolute error was 0.33 eV (29% of the mean size) in rev-vdW-DF2, 0.49 (43%) in r²SCAN+rVV10, 0.33 (29%) in optB88-vdW and 0.29 (25%) in RPBE. In rev-vdW-DF2, all of them were too strong. RPBE's error is mostly that of NH₃ and two alkanes, which it binds too weakly or not at all. In rev-vdW-DF2, 7 differences between them of over 0.2 eV (0.61 on average) were 25% off, and 100% had the right sign. So rev-vdW-DF2 missed our pass mark (0.2 eV and 25%, with differences under 50% off and 85% right in sign). Trends between faces are barely tested. No measured case had a halogen, a precursor or a large ligand, or was on Mo or a compound.", "A random 75 early fragments were searched again, about three times as hard and from another seed. In rev-vdW-DF2 that found a state over 0.1 eV lower (3% of a mean formation energy) in 6 of them, by at most 0.8 eV. The larger ones among them had had about 50 to 65 starts on PET-MAD, where later ones have 112."], "formation_energy_eV": {"reaction": "CH4(g) → CH* + 1.5 H2(g)", "rev-vdW-DF2": 0.41, "r²SCAN+rVV10": 0.41, "optB88-vdW": 0.49, "RPBE": 0.82, "range": "0.41 eV, 77% of their mean size (0.08 eV without RPBE)", "signs": "agree"}, "in_rev-vdW-DF2": {"bonded": "C to 3 Ir", "bonds_to_the_slab_Å": {"C1–Ir(s)": [2.01, 2.02, 2.02]}, "own_bonds_Å": {"C1–H2": 1.1}, "bader_charge_e": -0.31, "bader_charges_e": {"C1": -0.42, "H2": 0.11}, "work_function_eV": {"clean": 5.75, "with_it": 5.52}, "d_band_centre_of_the_bonded_atoms_when_clean_eV": -2.13, "largest_move_of_a_slab_atom_Å": 0.11, "wavenumbers_cm-1": "432 443 623 748 750 3002", "poses_and_their_eV_above_it_on_the_structures_mesh": [["C to 3 Ir", 0.0], ["C to 3 Ir", 0.09]], "structure_Å": "C1 0.00 0.00 1.26; H2 0.00 0.00 2.36; Ir(s) 1.41 -0.81 0.08; Ir(s) -0.02 1.64 0.08; Ir(s) -1.43 -0.80 0.08"}, "run_times": ["a search for a fragment's poses with the learned potential PET-MAD (98 atoms): 98 s on 16 vCPUs (AMD EPYC).", "relaxations with a learned potential, and not DFT (98 atoms): 5 s on one shared H100.", "rev-vdW-DF2 relaxation of a slab, 3 runs (96 to 98 atoms): 58 to 89 s each on 16 vCPUs (AMD EPYC).", "rev-vdW-DF2 single point on a slab, with a search for lower electronic states, 3 runs (96 to 98 atoms): 30 to 457 s each on 16 vCPUs (AMD EPYC).", "r²SCAN+rVV10 single point on a slab, with a search for lower electronic states, 2 runs (96 to 98 atoms): 206 to 271 s each on 16 vCPUs (AMD EPYC).", "optB88-vdW single point on a slab, with a search for lower electronic states, 2 runs (96 to 98 atoms): 52 to 102 s each on 16 vCPUs (AMD EPYC, Intel Xeon).", "RPBE single point on a slab, with a search for lower electronic states, 2 runs (96 to 98 atoms): 39 to 57 s each on 16 vCPUs (AMD EPYC).", "rev-vdW-DF2 force constants of an adsorbate by finite differences in the DFT code (98 atoms): 251 s on 16 vCPUs (AMD EPYC)."]}